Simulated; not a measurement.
{"formula": "SrCaPbCl6", "space_group": "P4_2nm", "property": "effective masses", "method": {"name": "r²SCAN+rVV10 without spin–orbit coupling or phonons, as the bare bands' conductivity masses, averaged over each edge's carriers at 300 K", "program": "The DFT code and BoltzTraP2 26.3.1"}, "notes": ["A carrier's mass is the harmonic mean over directions.", "The distance to the next band is the least at one k-point, among the states within 0.1 eV of the edge.", "Spin–orbit coupling on its heavy atoms can change the masses markedly.", "Spin–orbit coupling splits a degenerate valence top, and can make the holes' density-of-states mass lighter.", "Values are capped at 50 mₑ. A heavier mass is only rough, and the interpolation's noise can make it far too light.", "The remaining notes are on the crystal's structure and ground state.", "Without spin–orbit coupling, the gap in r²SCAN+rVV10 of a halide of Tl or Pb is typically about 10% too narrow.", "With spin–orbit coupling a gap in r²SCAN+rVV10 is usually too narrow, so it needn't be nearer the real one than the gap without."], "caution": "Some of these results are doubtful; see the notes after them.", "structure": {"cell": {"a": 6.573, "c": 13.019}, "sites": [["Sr", "2a", 0, 0, 0], ["Ca", "2a", 0, 0, 0.3337], ["Pb", "2a", 0, 0, 0.6672], ["Cl", "4c", 0.1917, 0.1917, 0.1744], ["Cl", "4c", 0.1922, 0.1922, 0.4924], ["Cl", "4c", 0.2054, 0.2054, 0.8339]], "relaxed_in": "r²SCAN+rVV10", "starting_structure": "a calculated one from the Alexandria database"}, "values": {"electron_mass_mₑ": 4.5, "electron_masses_by_direction_mₑ": {"in the ab plane": 3.2, "along c": 25}, "electron_density_of_states_mass_mₑ": 9.8, "effective_density_of_conduction_states_at_300_K_per_cm3": 7.7e+20, "conduction_bottom_at": "R", "distance_to_the_next_conduction_band_eV": 0.0, "hole_mass_mₑ": 2.1, "hole_masses_by_direction_mₑ": {"in the ab plane": 1.4, "along c": "over 50"}, "hole_density_of_states_mass_mₑ": 7.5, "effective_density_of_valence_states_at_300_K_per_cm3": 5.1e+20, "valence_top_at": "R", "distance_to_the_next_valence_band_eV": 0.0}, "ground_state": {"method": "r²SCAN+rVV10", "program": "dft", "energy_above_hull_meV_per_atom": 61, "magnetic_order": "none"}, "notes_on_the_results": {"notes": ["Two bands meet at the conduction bottom, to within 5 meV.", "Holes, whose edge lies at R: 1.40 mₑ in the ab plane and 54 along c, with a harmonic mean of 2.08. Their density-of-states mass, with all bands and valleys, is 7.48 mₑ. Two bands meet at the edge, to within 5 meV."], "on_the_method": {"known_error": "We have no test on bands as narrow as its electrons', whose masses depend strongly on the functional, and whose real carriers often hop as small polarons."}}, "run_times": {"this_property": ["r²SCAN+rVV10 single point with band energies, 6 runs (18 atoms, 16 k-points): from 14 s (bands at 18 k-points) to 92 s (bands at 320 k-points) on 16 vCPUs (Intel Xeon), summing to 3.7 min.", "r²SCAN+rVV10 single point with band energies (18 atoms, 16 k-points, bands at 1 k-point): 16 s on 4 vCPUs (Intel Xeon).", "BoltzTraP2, band interpolation and Boltzmann transport (18 atoms, 7 bands, 403 irreducible k-points): 5 s on 4 vCPUs (AMD EPYC).", "Together these used 61 vCPU-minutes."]}}